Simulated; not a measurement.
{"formula": "La7GeBi2N2", "space_group": "I4/mmm", "property": "optical response and colour of a metal", "method": {"name": "r²SCAN+rVV10", "program": "dft", "known_error": "In our tests on 21 metals, its reflectance near 633 nm missed the measured one by 4 percentage points in the median, but by 19 to 28 in copper, TiN and AuAl₂, and in an earlier test by 38 in VN."}, "notes": ["The spectrum is that of independent particles, without local fields or spin–orbit coupling. The free electrons' damping isn't calculated, but taken as 0.1 eV. The transitions between bands are smeared by 0.1 eV, and their lifetimes, which would smooth peaks and dips, are left out.", "A reflectance is a flat surface's at normal incidence, and the colour is that of its mirror reflection in daylight. They and ε are means over polarisations. The film is free-standing and has that mean ε, and the sunlight is AM1.5G. The sphere is far smaller than the wavelength, and a value for a range is a mean over photon energy. The dip is the lowest clear local minimum from 390 to 750 nm, and its place is only rough.", "r²SCAN+rVV10 misplaces the f levels of La, so the transitions from or to them are unreliable.", "The lowest plasmon is taken as the first energy at which ε₁ rises through zero with an ε₂ under 2, or under 5 if that zero is sharp. The strongest peak of energy loss can lie far higher. Over 8 eV ε₁ often grazes zero, so the plasmon can be many eV wide, and another zero could have counted. Its energy hasn't been tested against measurement."], "structure": {"cell": {"a": 4.997, "c": 26.713}, "sites": [["La", "2a", 0, 0, 0], ["La", "4e", 0, 0, 0.1907], ["La", "8g", 0, 0.5, 0.0867], ["Ge", "2b", 0, 0, 0.5], ["Bi", "4e", 0, 0, 0.3189], ["N", "4e", 0, 0, 0.1001]], "relaxed_in": "r²SCAN+rVV10", "starting_structure": "a calculated one from the Alexandria database"}, "values": {"unscreened_plasma_energy_of_free_electrons_eV": 3.17, "least_unscreened_plasma_energy_over_polarisations_eV": 1.59, "polarisation_of_plasmon_and_onset": "across c", "lowest_plasmon_eV": 11.3, "interband_onset_eV": null, "reflectance_percent": {"450 nm": 36, "550 nm": 38, "633 nm": 35, "650 nm": 34}, "permittivity_at_633_nm": {"ε1": 6.8, "ε2": 9.4}, "dip_in_reflectance": {"wavelength_nm": 720, "reflectance_percent": 33}, "interband_ε2": {"0.5 eV": 40, "0.75 eV": 23, "1 eV": 18, "1.25 eV": 11, "1.5 eV": 9.1, "2 eV": 9.7, "3 eV": 11, "5 eV": 8.6}, "colour_CIELAB": {"L*": 68, "a*": -3, "b*": 0, "C*": 3}, "sunlight_absorbed_by_an_opaque_piece_percent": 55, "daylight_through_a_10_nm_film_percent": 38, "width_of_hyperbolic_range_eV": 0.0, "absorption_of_a_small_sphere_in_water_um2_per_um3": {"400 to 700 nm": 14, "700 to 1350 nm": 11}, "mean_interband_ε2_from_800_to_2500_nm": 18}, "ground_state": {"method": "r²SCAN+rVV10", "program": "dft", "energy_above_hull_meV_per_atom": 30, "magnetic_order": "none"}, "notes_on_the_results": {"notes": ["The free electrons' plasma energy is 3.17 eV (3.7 across c and 1.6 along c). The plasmon is given for light polarised across c, where the crystal conducts best. That polarisation's ε₁ first rises through zero at 1.37 eV, but with an ε₂ of 6.6 that is too damped to count as a plasmon. The lowest zero that is sharp, or has little loss, is the plasmon at 11.30 eV.", "Up to 8 eV, the mean ε₂ of the transitions between bands has a local peak of 12 at 3.2 eV. For light polarised across c, the ε₂ of the transitions between bands is already over 1 at 0.3 eV, the lowest energy that is looked at, so no onset is given. A clear window, in which it stays under 1 just above the plasmon, is looked for only where the plasmon lies under 5 eV.", "Between 0.5 and 5 eV, a small sphere of it in water absorbs with its most prominent peak at 1.29 eV, where its cross-section for each volume is 16 μm² per μm³ and ε is −2.4 + 6.6i for the polarisation that absorbs most. By 5 eV that cross-section has risen further, to 56. The sphere's plasmon needs ε₁ near −3.5 and a small ε₂.", "From 4.19 eV to 5.39 eV, ε₁ is negative for one polarisation and positive for another, and that is the widest of several such stretches. But to count as hyperbolic it has to be larger in size than ε₂ in both, and no such range is 0.05 eV wide. Within that stretch it comes nearest at 4.92 eV, where ε is −1.5 + 8.3i across c and 1.5 + 9.0i along c."]}, "run_times": {"this_property": ["r²SCAN+rVV10 single point with independent-particle optics (12 atoms, 243 k-points, 245 bands, k·p interpolation between the k-points): 3.6 min on 4 vCPUs (AMD EPYC)."]}}